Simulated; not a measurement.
{"material": "Ag(001) on Ta-ended Ta₂N(10−11) (ε-Fe₂N structure)", "family": "metal films on conducting carbides and nitrides", "design": {"metal": "Ag(001)", "substrate": "Ta2N(10-11):Ta"}, "interface": "Ag(001) on Ta-ended Ta₂N(10−11) (ε-Fe₂N structure)", "metal_structure": "fcc", "model": "A clean film on a clean face, at 0 K. It is strained to a common cell with at least six of its atoms to a layer, and never to a smaller one or a multiple of that, even where the two lattices match, so it usually meets the face at many different sites. The work of adhesion is the work to part them, or twice the metal's surface energy if that is less. The contact angle follows from it by the Young–Dupré equation.", "method": "r²SCAN+rVV10 with PAW at 450 eV, in the DFT code. The learned potential PET-MAD searched for the face's reconstruction and the film's placing, and DFT relaxed the lowest that it found, with the ceramic's lower half held and the film's outer layers rigid. There is no dipole correction. Each material's crystal and surface energy, and an insulator's band edges, were calculated once beforehand, and aren't among this design's timed runs.", "check_against_measurements": {"summary": "The work of adhesion was compared with published wetting, mostly read at second hand (Samsonov 1980, Xiao 1996, Nicholas 1998, Frage 2002, and others). Nearly all is of liquid drops, whose works were divided by 0.78, the median ratio of the liquids' measured tensions to the calculated surface energies. Only six pairs on these crystals were scored, too few for a verdict. Changes between Ag, Cu, Co and Ni on TiN were 0.89 J/m² off, against 1.68 for predicting none. The one change of substrate was 2.7 J/m² off, against a single doubtful angle for Co on ZrN, so the least change is supported only for a change of metal. On TiN and TiC, Ag, Cu, Co and Sn came out 0.5 to 1.2 J/m² too high. Pairs that reacted in the laboratory or were disputed were left out, though some are allowed here, such as Co on TiC. The angle was not scored, and the height is unchecked. Those six are all on the rock salt structure. Two that were found later, Cu on Mo₂C and Ag on Ti₂SnC, were missed by 0.1 and 0.2 J/m². The second was calculated to wet fully, so its value is just twice silver's surface energy. The other structures are unchecked, as are films of Sb, Bi and compounds.", "properties": {"work of adhesion": {"bar": "missed, with an error in a change of 1.30 J/m² where at most 0.45 was allowed, on 4 independent changes where 8 were needed", "least_change_taken_as_resolved": "1.5 J/m²"}}}, "warnings": ["This face's ending names its highest atoms, or an ionic crystal's highest cation, which needn't make up its whole outer plane."], "caution": "Some of these results are doubtful; see the notes after them.", "work_of_adhesion_J_per_m2": 2.59, "work_to_part_J_per_m2": 3.05, "work_to_part_before_sides_relax_J_per_m2": 3.64, "work_to_part_by_PET_MAD_J_per_m2": 2.46, "given_back_as_sides_relax_J_per_m2": {"film": 0.52, "ceramic": 0.07}, "contact_angle_degrees": 0, "metal_surface_energy_J_per_m2": 1.29, "ceramic_surface_energy_mean_of_both_faces_J_per_m2": 3.28, "first_layer_above_highest_ceramic_atom_angstrom": 1.51, "first_layer_to_nearest_ceramic_atom": {"Ag–Ta": {"least_angstrom": 2.68, "mean_angstrom": 2.79, "film_atoms": 17, "film_atoms_near_the_least": 17, "near_means_within_angstrom": 0.35}, "Ag–N": {"least_angstrom": 3.16, "mean_angstrom": 3.59, "film_atoms": 17, "film_atoms_near_the_least": 8, "near_means_within_angstrom": 0.35}}, "in_the_top_angstrom_of_a_cell_of_the_bare_face": "3 Ta", "area_angstrom2": 141.8, "film_principal_strains": [0.0079, -0.0033], "angle_as_laid_between_film_shortest_in_plane_bond_and_face_shortest_repeat_degrees": 15.8, "k_mesh": [3, 2, 1], "crystals": ["Ta₂N is indexed in P-31m, with a = 5.279 Å, c = 4.921 Å, as DFT relaxed it. It started from the Materials Project's entry mp-1079438, which PET-MAD relaxed first."], "structure_relaxed_by_PET_MAD": {"cell_angstrom": [[9.147, -4.913, 0.0], [10.572, 9.826, 0.0], [0.0, 0.0, 28.183]], "elements": ["Ta", "Ta", "Ta", "Ta", "Ta", "Ta", "Ta", "Ta", "Ta", "Ta", "Ta", "Ta", "N", "N", "N", "N", "Ta", "Ta", "Ta", "Ta", "N", "N", "N", "N", "Ta", "Ta", "Ta", "Ta", "N", "N", "N", "N", "Ta", "Ta", "Ta", "Ta", "Ta", "Ta", "Ta", "Ta", "Ta", "Ta", "Ta", "Ta", "Ta", "Ta", "Ta", "Ta", "N", "N", "N", "N", "Ta", "Ta", "Ta", "Ta", "N", "N", "N", "N", "Ta", "Ta", "Ta", "Ta", "N", "N", "N", "N", "Ta", "Ta", "Ta", "Ta", "Ta", "Ta", "Ta", "Ta", "Ta", "Ta", "Ta", "Ta", "Ta", "Ta", "Ta", "Ta", "N", "N", "N", "N", "Ta", "Ta", "Ta", "Ta", "N", "N", "N", "N", "Ta", "Ta", "Ta", "Ta", "N", "N", "N", "N", "Ta", "Ta", "Ta", "Ta", "Ag", "Ag", "Ag", "Ag", "Ag", "Ag", "Ag", "Ag", "Ag", "Ag", "Ag", "Ag", "Ag", "Ag", "Ag", "Ag", "Ag", "Ag", "Ag", "Ag", "Ag", "Ag", "Ag", "Ag", "Ag", "Ag", "Ag", "Ag", "Ag", "Ag", "Ag", "Ag", "Ag", "Ag", "Ag", "Ag", "Ag", "Ag", "Ag", "Ag", "Ag", "Ag", "Ag", "Ag", "Ag", "Ag", "Ag", "Ag", "Ag", "Ag", "Ag", "Ag", "Ag", "Ag", "Ag", "Ag", "Ag", "Ag", "Ag", "Ag", "Ag", "Ag", "Ag", "Ag", "Ag", "Ag", "Ag", "Ag"], "positions_angstrom": [[5.087, 3.304, 14.641], [12.133, 3.284, 14.57], [10.444, 8.086, 14.678], [6.994, -1.796, 14.75], [11.512, -2.197, 14.167], [9.558, 2.729, 14.037], [16.916, 2.723, 14.088], [4.327, -2.161, 14.118], [9.267, -3.958, 13.685], [7.323, 0.935, 13.612], [14.56, 1.024, 13.696], [12.617, 5.922, 13.723], [2.186, 0.848, 13.311], [9.386, 0.83, 13.307], [7.483, 5.78, 13.294], [14.683, 5.781, 13.332], [4.282, 0.761, 13.13], [11.504, 0.728, 13.144], [9.596, 5.652, 13.056], [16.788, 5.67, 13.134], [5.783, 2.272, 12.918], [12.98, 2.264, 12.904], [11.08, 7.178, 12.872], [7.705, -2.653, 12.919], [9.167, -1.119, 12.65], [7.217, 3.851, 12.6], [14.434, 3.842, 12.633], [12.535, 8.741, 12.626], [11.296, -1.229, 12.27], [9.352, 3.696, 12.186], [16.595, 3.716, 12.249], [4.104, -1.197, 12.244], [4.293, 3.55, 11.96], [11.519, 3.546, 11.914], [9.618, 8.494, 11.954], [6.255, -1.322, 11.979], [1.954, 1.742, 11.368], [9.167, 1.734, 11.347], [7.234, 6.676, 11.356], [14.462, 6.659, 11.371], [6.246, 1.527, 10.912], [13.474, 1.514, 10.927], [11.561, 6.432, 10.912], [8.184, -3.39, 10.924], [11.119, -0.353, 10.285], [9.184, 4.563, 10.246], [16.405, 4.568, 10.28], [3.903, -0.35, 10.275], [13.262, -0.46, 9.996], [11.331, 4.453, 9.996], [18.548, 4.453, 9.996], [6.046, -0.46, 9.996], [8.183, -0.565, 9.728], [6.252, 4.348, 9.728], [13.469, 4.348, 9.728], [11.538, 9.261, 9.728], [2.437, 0.958, 9.438], [9.654, 0.958, 9.438], [7.723, 5.871, 9.438], [14.94, 5.871, 9.438], [3.898, 2.492, 9.107], [11.115, 2.492, 9.107], [9.184, 7.405, 9.107], [5.829, -2.422, 9.107], [6.024, 2.412, 8.883], [13.24, 2.412, 8.883], [11.31, 7.325, 8.883], [7.955, -2.501, 8.883], [10.093, -2.638, 8.646], [8.162, 2.275, 8.646], [15.379, 2.275, 8.646], [13.448, 7.188, 8.646], [5.882, 0.456, 8.083], [13.099, 0.456, 8.083], [11.168, 5.369, 8.083], [18.385, 5.369, 8.083], [2.764, 0.173, 7.452], [9.98, 0.173, 7.452], [8.05, 5.086, 7.452], [15.266, 5.086, 7.452], [5.817, 3.26, 6.89], [13.033, 3.26, 6.89], [11.103, 8.173, 6.89], [7.748, -1.654, 6.89], [9.882, -1.759, 6.614], [7.951, 3.155, 6.614], [15.168, 3.155, 6.614], [13.237, 8.068, 6.614], [12.018, -1.769, 6.505], [10.087, 3.144, 6.505], [17.304, 3.144, 6.505], [4.801, -1.769, 6.505], [13.572, -0.297, 6.042], [11.641, 4.616, 6.042], [18.858, 4.616, 6.042], [6.356, -0.297, 6.042], [9.776, -3.684, 5.957], [7.845, 1.229, 5.957], [15.062, 1.229, 5.957], [13.131, 6.143, 5.957], [2.681, 1.328, 5.5], [9.898, 1.328, 5.5], [7.967, 6.242, 5.5], [15.183, 6.242, 5.5], [4.726, 1.009, 5.64], [11.942, 1.009, 5.64], [10.012, 5.922, 5.64], [17.228, 5.922, 5.64], [18.655, -5.906, 15.953], [12.275, -0.069, 15.95], [16.772, -1.485, 15.835], [15.396, 0.801, 16.36], [14.858, 3.49, 15.713], [19.118, -2.978, 16.641], [19.132, 0.175, 15.909], [17.787, 2.658, 16.693], [18.053, 5.362, 15.955], [21.929, -2.567, 17.018], [21.834, 0.455, 16.519], [21.95, 3.279, 16.087], [20.804, 6.009, 16.375], [24.59, 1.078, 16.48], [24.633, 3.807, 16.619], [13.065, -3.574, 16.234], [16.182, -4.162, 16.307], [8.909, -2.464, 18.466], [11.736, -2.094, 18.289], [14.831, -4.493, 18.688], [14.567, -1.664, 17.765], [14.275, 0.994, 18.784], [17.717, -4.569, 18.557], [17.354, -1.678, 18.542], [17.106, 1.128, 18.674], [16.815, 4.355, 18.557], [20.534, -4.26, 18.655], [20.184, -1.11, 18.547], [19.988, 1.696, 18.374], [19.652, 4.451, 18.38], [23.224, -0.836, 18.615], [22.901, 2.048, 18.586], [22.52, 4.863, 18.507], [25.874, 2.312, 18.583], [19.279, -5.728, 20.645], [12.989, -0.526, 20.645], [16.134, -3.126, 20.645], [15.847, -0.236, 20.645], [15.561, 2.654, 20.645], [18.992, -2.838, 20.645], [18.705, 0.053, 20.645], [18.419, 2.943, 20.645], [18.132, 5.833, 20.645], [21.85, -2.548, 20.645], [21.563, 0.342, 20.645], [21.277, 3.232, 20.645], [20.99, 6.122, 20.645], [24.421, 0.631, 20.645], [24.135, 3.521, 20.645], [13.276, -3.416, 20.645], [16.421, -6.017, 20.645], [8.846, -2.404, 22.683], [11.704, -2.115, 22.683], [14.848, -4.716, 22.683], [14.562, -1.826, 22.683], [14.275, 1.064, 22.683], [17.706, -4.427, 22.683], [17.42, -1.537, 22.683], [17.133, 1.353, 22.683], [16.846, 4.243, 22.683], [20.564, -4.138, 22.683], [20.278, -1.248, 22.683], [19.991, 1.642, 22.683], [19.704, 4.532, 22.683], [23.136, -0.959, 22.683], [22.849, 1.931, 22.683], [22.562, 4.821, 22.683], [25.707, 2.22, 22.683]]}, "structure_relaxed_by_DFT": {"cell_angstrom": [[9.147, -4.913, 0.0], [10.572, 9.826, 0.0], [0.0, 0.0, 28.183]], "elements": ["Ta", "Ta", "Ta", "Ta", "Ta", "Ta", "Ta", "Ta", "Ta", "Ta", "Ta", "Ta", "N", "N", "N", "N", "Ta", "Ta", "Ta", "Ta", "N", "N", "N", "N", "Ta", "Ta", "Ta", "Ta", "N", "N", "N", "N", "Ta", "Ta", "Ta", "Ta", "Ta", "Ta", "Ta", "Ta", "Ta", "Ta", "Ta", "Ta", "Ta", "Ta", "Ta", "Ta", "N", "N", "N", "N", "Ta", "Ta", "Ta", "Ta", "N", "N", "N", "N", "Ta", "Ta", "Ta", "Ta", "N", "N", "N", "N", "Ta", "Ta", "Ta", "Ta", "Ta", "Ta", "Ta", "Ta", "Ta", "Ta", "Ta", "Ta", "Ta", "Ta", "Ta", "Ta", "N", "N", "N", "N", "Ta", "Ta", "Ta", "Ta", "N", "N", "N", "N", "Ta", "Ta", "Ta", "Ta", "N", "N", "N", "N", "Ta", "Ta", "Ta", "Ta", "Ag", "Ag", "Ag", "Ag", "Ag", "Ag", "Ag", "Ag", "Ag", "Ag", "Ag", "Ag", "Ag", "Ag", "Ag", "Ag", "Ag", "Ag", "Ag", "Ag", "Ag", "Ag", "Ag", "Ag", "Ag", "Ag", "Ag", "Ag", "Ag", "Ag", "Ag", "Ag", "Ag", "Ag", "Ag", "Ag", "Ag", "Ag", "Ag", "Ag", "Ag", "Ag", "Ag", "Ag", "Ag", "Ag", "Ag", "Ag", "Ag", "Ag", "Ag", "Ag", "Ag", "Ag", "Ag", "Ag", "Ag", "Ag", "Ag", "Ag", "Ag", "Ag", "Ag", "Ag", "Ag", "Ag", "Ag", "Ag"], "positions_angstrom": [[5.108, 3.286, 14.621], [12.183, 3.262, 14.56], [10.474, 8.085, 14.622], [7.043, -1.803, 14.693], [11.549, -2.178, 14.136], [9.598, 2.758, 14.005], [16.938, 2.758, 14.068], [4.38, -2.128, 14.079], [9.288, -3.958, 13.636], [7.344, 0.936, 13.559], [14.573, 1.002, 13.65], [12.642, 5.914, 13.671], [2.185, 0.843, 13.302], [9.389, 0.836, 13.306], [7.479, 5.793, 13.287], [14.681, 5.782, 13.319], [4.279, 0.786, 13.057], [11.502, 0.756, 13.082], [9.599, 5.672, 13.034], [16.787, 5.679, 13.1], [5.789, 2.268, 12.892], [12.987, 2.26, 12.885], [11.093, 7.166, 12.852], [7.717, -2.661, 12.886], [9.171, -1.121, 12.572], [7.222, 3.841, 12.554], [14.442, 3.824, 12.579], [12.534, 8.732, 12.543], [11.299, -1.221, 12.257], [9.359, 3.705, 12.169], [16.587, 3.71, 12.223], [4.095, -1.197, 12.214], [4.299, 3.584, 11.935], [11.527, 3.585, 11.907], [9.612, 8.505, 11.927], [6.255, -1.328, 11.945], [1.978, 1.744, 11.353], [9.195, 1.741, 11.329], [7.252, 6.67, 11.339], [14.48, 6.657, 11.351], [6.241, 1.527, 10.889], [13.473, 1.522, 10.905], [11.556, 6.436, 10.889], [8.191, -3.391, 10.9], [11.115, -0.358, 10.263], [9.182, 4.558, 10.233], [16.403, 4.56, 10.259], [3.901, -0.357, 10.248], [13.262, -0.46, 9.996], [11.331, 4.453, 9.996], [18.548, 4.453, 9.996], [6.046, -0.46, 9.996], [8.183, -0.565, 9.728], [6.252, 4.348, 9.728], [13.469, 4.348, 9.728], [11.538, 9.261, 9.728], [2.437, 0.958, 9.438], [9.654, 0.958, 9.438], [7.723, 5.871, 9.438], [14.94, 5.871, 9.438], [3.898, 2.492, 9.107], [11.115, 2.492, 9.107], [9.184, 7.405, 9.107], [5.829, -2.422, 9.107], [6.024, 2.412, 8.883], [13.24, 2.412, 8.883], [11.31, 7.325, 8.883], [7.955, -2.501, 8.883], [10.093, -2.638, 8.646], [8.162, 2.275, 8.646], [15.379, 2.275, 8.646], [13.448, 7.188, 8.646], [5.882, 0.456, 8.083], [13.099, 0.456, 8.083], [11.168, 5.369, 8.083], [18.385, 5.369, 8.083], [2.764, 0.173, 7.452], [9.98, 0.173, 7.452], [8.05, 5.086, 7.452], [15.266, 5.086, 7.452], [5.817, 3.26, 6.89], [13.033, 3.26, 6.89], [11.103, 8.173, 6.89], [7.748, -1.654, 6.89], [9.882, -1.759, 6.614], [7.951, 3.155, 6.614], [15.168, 3.155, 6.614], [13.237, 8.068, 6.614], [12.018, -1.769, 6.505], [10.087, 3.144, 6.505], [17.304, 3.144, 6.505], [4.801, -1.769, 6.505], [13.572, -0.297, 6.042], [11.641, 4.616, 6.042], [18.858, 4.616, 6.042], [6.356, -0.297, 6.042], [9.776, -3.684, 5.957], [7.845, 1.229, 5.957], [15.062, 1.229, 5.957], [13.131, 6.143, 5.957], [2.681, 1.328, 5.5], [9.898, 1.328, 5.5], [7.967, 6.242, 5.5], [15.183, 6.242, 5.5], [4.726, 1.009, 5.64], [11.942, 1.009, 5.64], [10.012, 5.922, 5.64], [17.228, 5.922, 5.64], [18.683, -5.859, 15.908], [12.307, 0.034, 15.808], [16.788, -1.501, 15.784], [15.414, 0.777, 16.276], [14.86, 3.437, 15.71], [19.126, -2.965, 16.599], [19.145, 0.174, 15.83], [17.865, 2.651, 16.641], [18.035, 5.304, 15.799], [21.898, -2.524, 17.032], [21.831, 0.474, 16.464], [21.995, 3.271, 15.994], [20.784, 6.008, 16.302], [24.607, 1.039, 16.392], [24.688, 3.745, 16.582], [13.072, -3.662, 16.125], [16.161, -4.155, 16.239], [8.921, -2.419, 18.385], [11.783, -2.12, 18.183], [14.829, -4.52, 18.614], [14.578, -1.718, 17.718], [14.282, 0.965, 18.679], [17.712, -4.545, 18.478], [17.351, -1.645, 18.478], [17.109, 1.148, 18.591], [16.836, 4.337, 18.465], [20.536, -4.304, 18.554], [20.153, -1.061, 18.466], [20.01, 1.74, 18.333], [19.654, 4.5, 18.348], [23.24, -0.81, 18.534], [22.914, 2.057, 18.499], [22.51, 4.849, 18.403], [25.876, 2.27, 18.526], [19.283, -5.724, 20.521], [12.994, -0.522, 20.521], [16.139, -3.123, 20.521], [15.852, -0.233, 20.521], [15.565, 2.657, 20.521], [18.997, -2.834, 20.521], [18.71, 0.056, 20.521], [18.423, 2.946, 20.521], [18.136, 5.836, 20.521], [21.855, -2.545, 20.521], [21.568, 0.345, 20.521], [21.281, 3.235, 20.521], [20.994, 6.125, 20.521], [24.426, 0.634, 20.521], [24.139, 3.524, 20.521], [13.281, -3.412, 20.521], [16.425, -6.013, 20.521], [8.85, -2.401, 22.559], [11.708, -2.112, 22.559], [14.853, -4.713, 22.559], [14.566, -1.823, 22.559], [14.28, 1.067, 22.559], [17.711, -4.424, 22.559], [17.424, -1.534, 22.559], [17.138, 1.356, 22.559], [16.851, 4.246, 22.559], [20.569, -4.135, 22.559], [20.282, -1.245, 22.559], [19.996, 1.645, 22.559], [19.709, 4.536, 22.559], [23.14, -0.956, 22.559], [22.854, 1.934, 22.559], [22.567, 4.824, 22.559], [25.712, 2.223, 22.559]]}, "work_of_adhesion_is_capped": "The calculated work to part is larger than the metal's own work of cohesion, so the work of adhesion is the latter. The work to part is the interface's, and a margin of under about 0.1 J/m² doesn't settle which would break first.", "notes_on_the_results": {"warnings": ["The first layer's atoms have moved sideways against one another by 0.8 Å in rms, so that layer has turned or rearranged under the rest of the film, and the results are for that structure. In PET-MAD this placing takes 2.46 J/m² to part, against a median of 2.46 for all 16."]}, "run_times": ["search of a film's placings with PET-MAD (176 atoms): 194 s on 16 vCPUs (AMD EPYC).", "r²SCAN+rVV10 relaxation of a slab, 6 runs (68 to 176 atoms): 100 to 1,698 s each on 16 vCPUs (AMD EPYC, Intel Xeon)."]}